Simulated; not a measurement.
{"material": "amorphous Ti₁O₁.₂₂N₀.₅₂ on Ge", "family": "amorphous insulators on silicon, germanium and other cubic channels", "design": {"channel": "Ge", "host": "Ti", "guest": null, "share": 0.5, "nitrogen": 0.3}, "what": "one periodic stack of amorphous Ti₁O₁.₂₂N₀.₅₂ and Ge(001), with two interfaces", "formula": "Ti49Ge88N30O69", "method": "A stack is periodic, with two abrupt interfaces on Ge(001), and has no native oxide, interlayer, hydrogen or fixed charge. The insulator has just enough extra anions to take the electrons of the faces' cut bonds. The insulator was melted and quenched between the faces by the learned potential PET-MAD, with every mass set to 25 u, under restraints that keep the channel whole, its back bonds free of anions, the anions apart and the film unpolarised. Then r²SCAN relaxed it for up to about eight steps at one k-point, with the channel's inner planes held, and lined up the two sides by the potentials at their atoms. The insulator's edges are medians over 6 cells of the glass alone, which PET-MAD quenched and r²SCAN relaxed. They are from PBE0 with 1/ε∞ of exact exchange, in one snapshot of PET-MAD's zero-point and 300 K vibrations. The channel's edges are HSE06's at r²SCAN's lattice, with the valence edge raised as spin–orbit coupling raises r²SCAN's. The code is our DFT code, but for the channel's lattice and spin–orbit shift and the glass's ε∞, which are VASP's.", "check_against_measurements": {"summary": "This method failed its check, against internal photoemission from one group on 12 channels and photoemission from seven groups on silicon. Between channels, a change in the insulator's conduction edge over the channel's valence edge was 0.68 eV off (root mean square), where 0.5 was allowed and predicting no change gives 0.70. A change of insulator was 0.69 eV off for electrons, against 0.64, and 0.87 for holes, against 0.92. Without silica, both were about twice as far off as predicting no change. Against internal photoemission, the conduction edges of insulators other than silica lay 0.5 eV too low on silicon, on average, and 0.5 eV too high on germanium. Barriers for holes were 0.7 eV too high on average, and Al₂O₃'s and HfO₂'s on silicon 0.9 to 2.3 eV too high. Nine of the alloy channels weren't compared, SiGe among them. The channel's gap, which the barrier for electrons subtracts, is unchecked, as are the density, the permittivity and the bonds.", "properties": {}}, "caveats": ["The potential feels no long-range field, and it sets where the ions near the interface end up, and so the interface's dipole. Melting eight pairs again in r²SCAN moved their mean barriers by up to 0.7 eV, and the standard errors leave that out.", "A stack has a gap if r²SCAN gives it over 0.3 eV at its one k-point. The others are averaged in, and the mean is unsound if they are the majority.", "By our own rule, a cell is partly crystallised if its cations' strongest Bragg peak is over half a perfect crystal's. Glassy ones have 0.15 to 0.4 of it, and some lie between.", "The hybrid's gaps of these glasses can miss those of real films by about 2 eV either way. Silica's is 9.9 eV against a measured 8.9 (Afanas'ev and Stesmans, 2000)."], "this_stack": {"electron_barrier_ev": 0.756, "hole_barrier_ev": 1.712, "r2scan_gap_at_one_k_point_ev": 0.496}, "mean_of_all_stacks": {"electron_barrier_ev": 0.799, "hole_barrier_ev": 1.669, "percent_with_a_gap": 90.0}, "partly_crystallised": false, "strongest_bragg_peak_of_the_cations": 0.207, "mean_atom_of_the_channel_faces": {"bonds_to_insulator_anions": 1.938, "bonds_to_insulator_cations": 0.188, "bonds_along_the_face": 0.0, "share_with_under_four_bonds": 0.062}, "largest_force_left_ev_angstrom": 0.341, "quench_ps": 14.1, "structure_from_learned_potential": {"lattice_angstrom": [[11.361, 0.0, 0.0], [0.0, 11.361, 0.0], [0.0, 0.0, 31.093]], "sites_fractional": [["Ge", 0.9703, 0.9709, 0.4496], ["Ge", 0.2696, 0.3141, 0.4582], ["Ge", 0.0109, 0.55, 0.4567], ["Ge", 0.223, 0.7368, 0.467], ["Ge", 0.5205, 0.0222, 0.4588], ["Ge", 0.724, 0.2347, 0.4502], ["Ge", 0.5061, 0.4846, 0.4536], ["Ge", 0.759, 0.7808, 0.4771], ["Ge", 0.118, 0.3997, 0.4102], ["Ge", 0.3593, 0.1304, 0.4188], ["Ge", 0.1161, 0.8545, 0.4094], ["Ge", 0.3771, 0.6362, 0.4176], ["Ge", 0.6227, 0.3731, 0.4035], ["Ge", 0.8735, 0.1265, 0.409], ["Ge", 0.6345, 0.8735, 0.4156], ["Ge", 0.8571, 0.6524, 0.4148], ["Ge", 0.0044, 0.2546, 0.3667], ["Ge", 0.245, 0.9968, 0.3694], ["Ge", 0.9925, 0.7418, 0.363], ["Ge", 0.2578, 0.5109, 0.3664], ["Ge", 0.4893, 0.2419, 0.3658], ["Ge", 0.748, 0.9994, 0.3654], ["Ge", 0.5026, 0.7548, 0.3687], ["Ge", 0.7551, 0.5059, 0.3666], ["Ge", 0.125, 0.125, 0.3197], ["Ge", 0.375, 0.375, 0.3197], ["Ge", 0.125, 0.625, 0.3197], ["Ge", 0.375, 0.875, 0.3197], ["Ge", 0.625, 0.125, 0.3197], ["Ge", 0.875, 0.375, 0.3197], ["Ge", 0.625, 0.625, 0.3197], ["Ge", 0.875, 0.875, 0.3197], ["Ge", 0.0, 0.0, 0.274], ["Ge", 0.25, 0.25, 0.274], ["Ge", 0.0, 0.5, 0.274], ["Ge", 0.25, 0.75, 0.274], ["Ge", 0.5, 0.0, 0.274], ["Ge", 0.75, 0.25, 0.274], ["Ge", 0.5, 0.5, 0.274], ["Ge", 0.75, 0.75, 0.274], ["Ge", 0.125, 0.375, 0.2284], ["Ge", 0.375, 0.125, 0.2284], ["Ge", 0.125, 0.875, 0.2284], ["Ge", 0.375, 0.625, 0.2284], ["Ge", 0.625, 0.375, 0.2284], ["Ge", 0.875, 0.125, 0.2284], ["Ge", 0.625, 0.875, 0.2284], ["Ge", 0.875, 0.625, 0.2284], ["Ge", 0.0, 0.25, 0.1827], ["Ge", 0.25, 0.0, 0.1827], ["Ge", 0.0, 0.75, 0.1827], ["Ge", 0.25, 0.5, 0.1827], ["Ge", 0.5, 0.25, 0.1827], ["Ge", 0.75, 0.0, 0.1827], ["Ge", 0.5, 0.75, 0.1827], ["Ge", 0.75, 0.5, 0.1827], ["Ge", 0.125, 0.125, 0.137], ["Ge", 0.375, 0.375, 0.137], ["Ge", 0.125, 0.625, 0.137], ["Ge", 0.375, 0.875, 0.137], ["Ge", 0.625, 0.125, 0.137], ["Ge", 0.875, 0.375, 0.137], ["Ge", 0.625, 0.625, 0.137], ["Ge", 0.875, 0.875, 0.137], ["Ge", 0.0049, 0.0, 0.0884], ["Ge", 0.2465, 0.2516, 0.0897], ["Ge", 0.0017, 0.5031, 0.0895], ["Ge", 0.247, 0.7526, 0.0875], ["Ge", 0.5042, 0.9994, 0.0931], ["Ge", 0.7544, 0.2406, 0.0906], ["Ge", 0.4991, 0.5013, 0.0933], ["Ge", 0.7552, 0.7449, 0.0922], ["Ge", 0.126, 0.3817, 0.0416], ["Ge", 0.3765, 0.1195, 0.0491], ["Ge", 0.1322, 0.8882, 0.0377], ["Ge", 0.3825, 0.6243, 0.0455], ["Ge", 0.6244, 0.3735, 0.0517], ["Ge", 0.8804, 0.1207, 0.0407], ["Ge", 0.6337, 0.875, 0.0502], ["Ge", 0.8888, 0.6398, 0.0432], ["Ge", 0.9794, 0.2755, 0.9964], ["Ge", 0.2878, 0.0004, 0.9919], ["Ge", 0.9994, 0.7731, 0.9894], ["Ge", 0.2816, 0.485, 0.9969], ["Ge", 0.4811, 0.2646, 0.0069], ["Ge", 0.7768, 0.9603, 0.0003], ["Ge", 0.4914, 0.776, 0.0051], ["Ge", 0.7579, 0.4932, 0.0105], ["Ti", 0.4175, 0.4291, 0.6251], ["O", 0.5952, 0.1144, 0.7097], ["O", 0.7541, 0.2416, 0.7709], ["Ti", 0.0806, 0.9508, 0.8288], ["Ti", 0.0124, 0.881, 0.621], ["Ti", 0.2229, 0.6509, 0.6158], ["O", 0.9309, 0.1522, 0.7136], ["Ti", 0.1969, 0.1351, 0.774], ["Ti", 0.2951, 0.4729, 0.8798], ["O", 0.3402, 0.4377, 0.7361], ["O", 0.5849, 0.14, 0.621], ["Ti", 0.5633, 0.2582, 0.6714], ["N", 0.3697, 0.212, 0.7601], ["N", 0.1805, 0.1431, 0.7119], ["Ti", 0.4632, 0.3625, 0.7722], ["O", 0.0202, 0.2484, 0.9435], ["Ti", 0.3807, 0.3412, 0.5405], ["O", 0.9465, 0.4057, 0.7356], ["Ti", 0.3444, 0.2464, 0.9201], ["N", 0.3546, 0.9641, 0.7248], ["Ti", 0.9832, 0.9871, 0.7303], ["O", 0.0983, 0.0275, 0.4773], ["Ti", 0.0381, 0.3362, 0.8914], ["Ti", 0.4656, 0.0748, 0.7435], ["N", 0.0078, 0.3403, 0.5667], ["Ti", 0.2232, 0.9961, 0.688], ["Ti", 0.0914, 0.6456, 0.8335], ["N", 0.2583, 0.9981, 0.8096], ["O", 0.4703, 0.9242, 0.5879], ["N", 0.12, 0.2892, 0.7709], ["O", 0.752, 0.2233, 0.9434], ["Ti", 0.3575, 0.5857, 0.7108], ["Ti", 0.2722, 0.1714, 0.6025], ["O", 0.6415, 0.1236, 0.8727], ["N", 0.041, 0.045, 0.7812], ["Ti", 0.5371, 0.0533, 0.5678], ["O", 0.7437, 0.4852, 0.5689], ["N", 0.7016, 0.414, 0.8719], ["Ti", 0.0441, 0.2778, 0.7183], ["Ti", 0.7141, 0.3694, 0.8096], ["O", 0.3547, 0.3447, 0.9851], ["O", 0.9365, 0.9107, 0.8579], ["O", 0.4194, 0.8005, 0.8], ["O", 0.1242, 0.7736, 0.6323], ["O", 0.2836, 0.0392, 0.635], ["O", 0.8716, 0.8066, 0.6133], ["Ti", 0.0131, 0.4078, 0.7998], ["N", 0.0712, 0.719, 0.9433], ["N", 0.1814, 0.1144, 0.5561], ["Ti", 0.6352, 0.6254, 0.9235], ["N", 0.1381, 0.6103, 0.4887], ["O", 0.7453, 0.2375, 0.6699], ["O", 0.6398, 0.6879, 0.5917], ["O", 0.6117, 0.5301, 0.4929], ["Ti", 0.2894, 0.2914, 0.7075], ["N", 0.0405, 0.4851, 0.8549], ["Ti", 0.8625, 0.9944, 0.5443], ["Ti", 0.5428, 0.8787, 0.8238], ["O", 0.5338, 0.6038, 0.8792], ["Ti", 0.7588, 0.3798, 0.9278], ["O", 0.4191, 0.1867, 0.5605], ["Ti", 0.2194, 0.7057, 0.9219], ["Ti", 0.1568, 0.9711, 0.5261], ["O", 0.5082, 0.2012, 0.9542], ["O", 0.3164, 0.7272, 0.5806], ["O", 0.5103, 0.6216, 0.7204], ["O", 0.7992, 0.9882, 0.7341], ["N", 0.5473, 0.0225, 0.7925], ["O", 0.4879, 0.9746, 0.5121], ["Ti", 0.5262, 0.4501, 0.8591], ["O", 0.1359, 0.0296, 0.8766], ["O", 0.4671, 0.9644, 0.8661], ["N", 0.1245, 0.5313, 0.5916], ["O", 0.8602, 0.3807, 0.9914], ["O", 0.2538, 0.6936, 0.7319], ["N", 0.5889, 0.4029, 0.6392], ["Ti", 0.8514, 0.3841, 0.5374], ["O", 0.6824, 0.9903, 0.9563], ["O", 0.2826, 0.5559, 0.946], ["N", 0.4122, 0.3714, 0.4787], ["O", 0.544, 0.2839, 0.8208], ["O", 0.7797, 0.6066, 0.7326], ["O", 0.8737, 0.8616, 0.9727], ["Ti", 0.2905, 0.0004, 0.8866], ["N", 0.2913, 0.0886, 0.9433], ["N", 0.2667, 0.8495, 0.5076], ["N", 0.3368, 0.5601, 0.6515], ["O", 0.6203, 0.1374, 0.474], ["Ti", 0.7715, 0.8263, 0.7334], ["N", 0.393, 0.2743, 0.6616], ["O", 0.3712, 0.1673, 0.8702], ["O", 0.5685, 0.7317, 0.9587], ["O", 0.7108, 0.8023, 0.6808], ["Ti", 0.8992, 0.5291, 0.6992], ["O", 0.9089, 0.0688, 0.6049], ["O", 0.0331, 0.9165, 0.5609], ["O", 0.1426, 0.885, 0.7272], ["N", 0.1266, 0.7939, 0.8023], ["Ti", 0.7502, 0.1376, 0.6103], ["O", 0.7766, 0.3078, 0.4959], ["Ti", 0.8697, 0.5303, 0.8626], ["Ti", 0.6396, 0.1243, 0.9302], ["Ti", 0.7629, 0.1557, 0.7242], ["Ti", 0.4064, 0.8243, 0.5443], ["O", 0.1502, 0.3683, 0.6828], ["Ti", 0.0738, 0.3903, 0.6233], ["Ti", 0.7455, 0.415, 0.6241], ["O", 0.7854, 0.2793, 0.5877], ["O", 0.2136, 0.3514, 0.513], ["Ti", 0.5821, 0.5796, 0.548], ["N", 0.469, 0.4643, 0.5658], ["N", 0.2249, 0.6292, 0.8688], ["Ti", 0.0275, 0.1736, 0.5742], ["O", 0.9052, 0.4319, 0.9121], ["O", 0.6587, 0.7749, 0.7726], ["N", 0.7077, 0.0366, 0.563], ["O", 0.5561, 0.3381, 0.7266], ["N", 0.9525, 0.4812, 0.5057], ["Ti", 0.2871, 0.8701, 0.7743], ["O", 0.2888, 0.3483, 0.5935], ["O", 0.4945, 0.7067, 0.5252], ["Ti", 0.1031, 0.4719, 0.5346], ["O", 0.7843, 0.6587, 0.9032], ["O", 0.279, 0.8527, 0.9068], ["O", 0.6902, 0.8397, 0.8527], ["O", 0.0829, 0.5735, 0.7799], ["N", 0.8641, 0.9068, 0.4884], ["O", 0.7862, 0.5687, 0.6507], ["N", 0.6736, 0.4958, 0.96], ["O", 0.3749, 0.8666, 0.987], ["O", 0.2097, 0.3384, 0.899], ["O", 0.015, 0.6269, 0.6994], ["O", 0.9293, 0.4101, 0.6501], ["O", 0.1154, 0.2196, 0.6241], ["O", 0.9299, 0.125, 0.526], ["O", 0.0405, 0.9733, 0.668], ["Ti", 0.6338, 0.615, 0.7571], ["Ti", 0.8322, 0.8008, 0.8709], ["Ti", 0.7456, 0.7176, 0.6317], ["N", 0.4305, 0.3914, 0.9027], ["Ti", 0.0922, 0.7245, 0.7454], ["O", 0.921, 0.6832, 0.8417], ["O", 0.9988, 0.2708, 0.843], ["N", 0.5997, 0.487, 0.7938], ["Ti", 0.5118, 0.123, 0.8395], ["N", 0.8522, 0.4561, 0.8089], ["O", 0.934, 0.8165, 0.7402], ["O", 0.3745, 0.4552, 0.827]]}, "structure_after_r2scan": {"lattice_angstrom": [[11.361, 0.0, 0.0], [0.0, 11.361, 0.0], [0.0, 0.0, 31.093]], "sites_fractional": [["Ge", 0.9748, 0.9662, 0.4485], ["Ge", 0.2712, 0.3138, 0.4571], ["Ge", 0.0126, 0.5465, 0.458], ["Ge", 0.226, 0.7328, 0.4673], ["Ge", 0.523, 0.0186, 0.4583], ["Ge", 0.7269, 0.2314, 0.4501], ["Ge", 0.5095, 0.4805, 0.454], ["Ge", 0.7617, 0.778, 0.4785], ["Ge", 0.1168, 0.3966, 0.4094], ["Ge", 0.3614, 0.1268, 0.4174], ["Ge", 0.1207, 0.8515, 0.409], ["Ge", 0.3803, 0.6337, 0.4185], ["Ge", 0.6262, 0.3715, 0.4035], ["Ge", 0.8766, 0.124, 0.4094], ["Ge", 0.6361, 0.8698, 0.4143], ["Ge", 0.857, 0.6484, 0.4143], ["Ge", 0.0029, 0.2532, 0.3661], ["Ge", 0.2453, 0.9956, 0.3685], ["Ge", 0.9927, 0.7404, 0.3635], ["Ge", 0.2583, 0.5102, 0.3673], ["Ge", 0.4907, 0.242, 0.366], ["Ge", 0.7484, 0.9987, 0.3658], ["Ge", 0.5023, 0.7529, 0.3682], ["Ge", 0.7557, 0.5049, 0.3657], ["Ge", 0.125, 0.125, 0.3197], ["Ge", 0.375, 0.375, 0.3197], ["Ge", 0.125, 0.625, 0.3197], ["Ge", 0.375, 0.875, 0.3197], ["Ge", 0.625, 0.125, 0.3197], ["Ge", 0.875, 0.375, 0.3197], ["Ge", 0.625, 0.625, 0.3197], ["Ge", 0.875, 0.875, 0.3197], ["Ge", 0.0, 0.0, 0.274], ["Ge", 0.25, 0.25, 0.274], ["Ge", 0.0, 0.5, 0.274], ["Ge", 0.25, 0.75, 0.274], ["Ge", 0.5, 0.0, 0.274], ["Ge", 0.75, 0.25, 0.274], ["Ge", 0.5, 0.5, 0.274], ["Ge", 0.75, 0.75, 0.274], ["Ge", 0.125, 0.375, 0.2284], ["Ge", 0.375, 0.125, 0.2284], ["Ge", 0.125, 0.875, 0.2284], ["Ge", 0.375, 0.625, 0.2284], ["Ge", 0.625, 0.375, 0.2284], ["Ge", 0.875, 0.125, 0.2284], ["Ge", 0.625, 0.875, 0.2284], ["Ge", 0.875, 0.625, 0.2284], ["Ge", 0.0, 0.25, 0.1827], ["Ge", 0.25, 0.0, 0.1827], ["Ge", 0.0, 0.75, 0.1827], ["Ge", 0.25, 0.5, 0.1827], ["Ge", 0.5, 0.25, 0.1827], ["Ge", 0.75, 0.0, 0.1827], ["Ge", 0.5, 0.75, 0.1827], ["Ge", 0.75, 0.5, 0.1827], ["Ge", 0.125, 0.125, 0.137], ["Ge", 0.375, 0.375, 0.137], ["Ge", 0.125, 0.625, 0.137], ["Ge", 0.375, 0.875, 0.137], ["Ge", 0.625, 0.125, 0.137], ["Ge", 0.875, 0.375, 0.137], ["Ge", 0.625, 0.625, 0.137], ["Ge", 0.875, 0.875, 0.137], ["Ge", 0.005, 0.9987, 0.088], ["Ge", 0.2455, 0.2515, 0.0909], ["Ge", 0.9984, 0.5043, 0.0901], ["Ge", 0.2467, 0.753, 0.0881], ["Ge", 0.5025, 0.0012, 0.0933], ["Ge", 0.7511, 0.2426, 0.091], ["Ge", 0.5005, 0.5008, 0.094], ["Ge", 0.7557, 0.7442, 0.0929], ["Ge", 0.1204, 0.3781, 0.0439], ["Ge", 0.3741, 0.1218, 0.0487], ["Ge", 0.1295, 0.8816, 0.0359], ["Ge", 0.3848, 0.6261, 0.0472], ["Ge", 0.6215, 0.3732, 0.0501], ["Ge", 0.8754, 0.1206, 0.042], ["Ge", 0.6308, 0.8722, 0.052], ["Ge", 0.886, 0.6396, 0.042], ["Ge", 0.9724, 0.2745, 0.9987], ["Ge", 0.2868, 0.9975, 0.9931], ["Ge", 0.9905, 0.7721, 0.9857], ["Ge", 0.2742, 0.4864, 0.0043], ["Ge", 0.4726, 0.27, 0.006], ["Ge", 0.7695, 0.9619, 0.0029], ["Ge", 0.4934, 0.7759, 0.0048], ["Ge", 0.7563, 0.4928, 0.0102], ["Ti", 0.4177, 0.4203, 0.6238], ["O", 0.5962, 0.1074, 0.7092], ["O", 0.7537, 0.2334, 0.771], ["Ti", 0.0816, 0.9418, 0.8276], ["Ti", 0.0144, 0.8722, 0.6199], ["Ti", 0.2282, 0.645, 0.6151], ["O", 0.9299, 0.146, 0.7123], ["Ti", 0.2013, 0.1227, 0.7722], ["Ti", 0.2653, 0.4447, 0.8661], ["O", 0.337, 0.4239, 0.7335], ["O", 0.5892, 0.1267, 0.6203], ["Ti", 0.5616, 0.252, 0.6724], ["N", 0.3683, 0.198, 0.7569], ["N", 0.1777, 0.1332, 0.7105], ["Ti", 0.4577, 0.3506, 0.7723], ["O", 0.012, 0.2373, 0.9463], ["Ti", 0.3823, 0.3347, 0.5396], ["O", 0.9473, 0.3908, 0.7389], ["Ti", 0.3355, 0.2378, 0.9183], ["N", 0.3539, 0.9557, 0.7243], ["Ti", 0.9823, 0.9785, 0.729], ["O", 0.1009, 0.0214, 0.4775], ["Ti", 0.0261, 0.3118, 0.8922], ["Ti", 0.4687, 0.0621, 0.7437], ["N", 0.013, 0.3358, 0.567], ["Ti", 0.2231, 0.9855, 0.6871], ["Ti", 0.0964, 0.6385, 0.8283], ["N", 0.2587, 0.9875, 0.8096], ["O", 0.4732, 0.9157, 0.5871], ["N", 0.1157, 0.2691, 0.7729], ["O", 0.7434, 0.2216, 0.9487], ["Ti", 0.3576, 0.5734, 0.7099], ["Ti", 0.2759, 0.1623, 0.6023], ["O", 0.64, 0.1102, 0.8748], ["N", 0.0407, 0.0331, 0.7796], ["Ti", 0.5397, 0.0463, 0.5677], ["O", 0.7435, 0.4731, 0.5692], ["N", 0.6673, 0.3827, 0.875], ["Ti", 0.0462, 0.2671, 0.7178], ["Ti", 0.7016, 0.3508, 0.8129], ["O", 0.3491, 0.3534, 0.9854], ["O", 0.935, 0.9012, 0.8539], ["O", 0.4179, 0.7856, 0.7989], ["O", 0.1322, 0.7701, 0.6314], ["O", 0.2842, 0.0289, 0.6341], ["O", 0.8773, 0.791, 0.6154], ["Ti", 0.9932, 0.3648, 0.8029], ["N", 0.047, 0.7236, 0.9353], ["N", 0.183, 0.108, 0.5559], ["Ti", 0.6388, 0.6278, 0.923], ["N", 0.1362, 0.6109, 0.4886], ["O", 0.7432, 0.2394, 0.6693], ["O", 0.6432, 0.6763, 0.5933], ["O", 0.6164, 0.5213, 0.4932], ["Ti", 0.2927, 0.279, 0.705], ["N", 0.0459, 0.4564, 0.8514], ["Ti", 0.8669, 0.9921, 0.5422], ["Ti", 0.5409, 0.8624, 0.8239], ["O", 0.5361, 0.6016, 0.8791], ["Ti", 0.7474, 0.3736, 0.9275], ["O", 0.422, 0.1788, 0.5603], ["Ti", 0.2016, 0.6937, 0.9216], ["Ti", 0.1595, 0.9643, 0.5259], ["O", 0.4997, 0.211, 0.9525], ["O", 0.322, 0.715, 0.5785], ["O", 0.5103, 0.6068, 0.7216], ["O", 0.7966, 0.9836, 0.7327], ["N", 0.5492, 0.0062, 0.7929], ["O", 0.4922, 0.9683, 0.511], ["Ti", 0.5119, 0.4529, 0.8598], ["O", 0.1345, 0.0185, 0.8766], ["O", 0.4638, 0.9468, 0.8657], ["N", 0.1277, 0.5251, 0.5923], ["O", 0.8613, 0.385, 0.9911], ["O", 0.2546, 0.6855, 0.727], ["N", 0.5868, 0.3929, 0.6376], ["Ti", 0.8521, 0.3782, 0.538], ["O", 0.6663, 0.9955, 0.9618], ["O", 0.2503, 0.5774, 0.9599], ["N", 0.4128, 0.3681, 0.4774], ["O", 0.5366, 0.2578, 0.8161], ["O", 0.7754, 0.5698, 0.7337], ["O", 0.865, 0.8661, 0.9741], ["Ti", 0.2866, 0.987, 0.8881], ["N", 0.2886, 0.0824, 0.9434], ["N", 0.2718, 0.8449, 0.5076], ["N", 0.3402, 0.5508, 0.6502], ["O", 0.6214, 0.1344, 0.4724], ["Ti", 0.7701, 0.8233, 0.7343], ["N", 0.3923, 0.263, 0.6583], ["O", 0.3713, 0.1535, 0.8706], ["O", 0.5756, 0.7343, 0.959], ["O", 0.713, 0.7828, 0.6826], ["Ti", 0.9001, 0.5109, 0.7005], ["O", 0.9109, 0.0579, 0.6031], ["O", 0.0333, 0.9083, 0.5591], ["O", 0.1426, 0.8757, 0.7258], ["N", 0.1322, 0.7859, 0.8016], ["Ti", 0.7525, 0.1278, 0.6093], ["O", 0.7764, 0.3041, 0.4963], ["Ti", 0.8838, 0.5229, 0.8626], ["Ti", 0.6312, 0.1251, 0.9323], ["Ti", 0.7631, 0.1514, 0.7234], ["Ti", 0.4124, 0.8158, 0.5435], ["O", 0.1521, 0.3581, 0.6831], ["Ti", 0.079, 0.3836, 0.6238], ["Ti", 0.7444, 0.3996, 0.626], ["O", 0.7929, 0.2692, 0.5876], ["O", 0.2153, 0.35, 0.5116], ["Ti", 0.587, 0.5707, 0.5485], ["N", 0.4694, 0.4573, 0.5642], ["N", 0.2206, 0.6071, 0.8692], ["Ti", 0.0308, 0.1678, 0.5744], ["O", 0.8966, 0.4163, 0.91], ["O", 0.6646, 0.7559, 0.7731], ["N", 0.7113, 0.032, 0.561], ["O", 0.5516, 0.3325, 0.7244], ["N", 0.9537, 0.4784, 0.5069], ["Ti", 0.2875, 0.8595, 0.7745], ["O", 0.2893, 0.3411, 0.5913], ["O", 0.5024, 0.6992, 0.5246], ["Ti", 0.1039, 0.4651, 0.5356], ["O", 0.79, 0.6465, 0.9007], ["O", 0.2707, 0.8393, 0.9088], ["O", 0.6908, 0.8255, 0.8533], ["O", 0.0905, 0.5732, 0.7757], ["N", 0.8688, 0.902, 0.4867], ["O", 0.7874, 0.5514, 0.6514], ["N", 0.6738, 0.4984, 0.959], ["O", 0.3895, 0.8784, 0.9864], ["O", 0.1945, 0.3082, 0.8953], ["O", 0.0091, 0.619, 0.6988], ["O", 0.9371, 0.3969, 0.6523], ["O", 0.1196, 0.2116, 0.6236], ["O", 0.9331, 0.1232, 0.5251], ["O", 0.0384, 0.9649, 0.6667], ["Ti", 0.6341, 0.5966, 0.758], ["Ti", 0.8367, 0.7887, 0.8684], ["Ti", 0.7505, 0.7019, 0.6332], ["N", 0.3977, 0.3973, 0.8987], ["Ti", 0.0929, 0.7138, 0.7413], ["O", 0.9297, 0.6713, 0.8388], ["O", 0.9725, 0.2428, 0.8452], ["N", 0.5925, 0.4695, 0.7959], ["Ti", 0.5127, 0.1056, 0.8407], ["N", 0.8395, 0.4411, 0.8147], ["O", 0.931, 0.8091, 0.7395], ["O", 0.3679, 0.4363, 0.8192]]}, "definitions": "The barrier for holes is the channel's valence edge less the insulator's, and that for electrons is the insulator's conduction edge less the channel's. By our own rule, the glass's valence edge passes over one filled level for every 20 anions, which in oxides usually puts it 0.2 to 0.7 eV under the highest, and with nitrogen can put it further. Its conduction edge passes over up to as many empty levels that are spread over fewer than ten atoms.", "run_times": ["r²SCAN and HSE06 on the channel's crystal in our DFT code (8 atoms): 44 s on 16 vCPUs (Intel Xeon).", "melt, quench and vibrations of the glass with PET-MAD, 6 runs (107 atoms): 1,959 to 2,448 s each on 4 vCPUs (AMD EPYC).", "r²SCAN relaxation of the glass in our DFT code, 6 runs (107 atoms): 174 to 356 s each on 16 vCPUs (AMD EPYC).", "levels of the glass in our DFT code, once with HSE06 and twice with dielectric-dependent PBE0, 6 runs (107 atoms): 289 to 565 s each on 16 vCPUs (AMD EPYC).", "melt and quench of the insulator on the channel with PET-MAD, 10 runs (236 atoms): 527 to 1,369 s each on 16 vCPUs (AMD EPYC, Intel Xeon).", "r²SCAN relaxation of the stack in our DFT code, 10 runs (236 atoms): 321 to 758 s each on 16 vCPUs (AMD EPYC, Intel Xeon)."]}